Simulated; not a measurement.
{"formula": "BaLa2Ag2Sn2", "space_group": "R-3m", "property": "electric field gradients and quadrupole couplings", "method": {"name": "r²SCAN", "program": "dft", "known_error": "In our tests on 74 crystals, 83 quadrupole couplings of various elements lay typically 10% from the measured ones, and within 25% four times in five, though small ones can be far off."}, "notes": ["The gradients are for atoms at rest. Vzz is the tensor's principal value of largest size. A coupling is the size of eQVzz/h, for the isotope's tabulated quadrupole moment Q (Stone, IAEA, INDC(NDS)-0833, 2021).", "Spin–orbit coupling is left out, which can move the gradients at and beside Sn. In our tests it moved some heavy elements' by next to nothing, and Bi's in Bi₂Se₃ by over half."], "caution": "Some of these results are doubtful; see the notes after them.", "structure": {"cell": {"a": 4.946, "c": 29.792}, "sites": [["Ba", "3a", 0, 0, 0], ["La", "6c", 0, 0, 0.14], ["Ag", "6c", 0, 0, 0.4336], ["Sn", "6c", 0, 0, 0.2553]], "relaxed_in": "r²SCAN", "starting_structure": "a calculated one from the Alexandria database"}, "values": {"sites": {"Ba": {"Vzz_1e21_V_per_m2": -0.94, "asymmetry": 0.0, "isotope": "137Ba", "quadrupole_coupling_size_MHz": 5.35, "highest_NQR_line_MHz": 2.68}, "La": {"Vzz_1e21_V_per_m2": -1.28, "asymmetry": 0.0, "Vzz_axis": "along c (towards a neighbouring Sn)", "isotope": "139La", "quadrupole_coupling_size_MHz": 6.4, "highest_NQR_line_MHz": 1.37}, "Ag": {"Vzz_1e21_V_per_m2": 1.4, "asymmetry": 0.0}, "Sn": {"Vzz_1e21_V_per_m2": -8.94, "asymmetry": 0.0}}}, "ground_state": {"method": "r²SCAN", "program": "dft", "energy_above_hull_meV_per_atom": 105, "magnetic_order": "none"}, "notes_on_the_results": {"notes": ["At Ba, Ag and Sn, a coarser mesh of k-points may change the gradient by up to a quarter, or by 0.04 × 10²¹ V/m² where it is small.", "The remaining notes are on the crystal's structure and ground state.", "The ground state's bands, in r²SCAN, touch or overlap only slightly, and that functional can close a real gap."]}, "run_times": {"this_property": ["r²SCAN single point with electric field gradients, 2 runs (7 atoms): 13 s (1,323 k-points) and 21 s (2,646 k-points) on 16 vCPUs (AMD EPYC)."]}}